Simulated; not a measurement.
{"formula": "Y3Mg3Ir2Pd", "space_group": "P-62m", "property": "relaxed structure and formation energy", "method": {"name": "r²SCAN", "program": "our DFT code", "known_error": "On alloys and other crystals with few anions or none in our tests, it missed measured formation enthalpies by 0.05 eV per atom and volumes by 1.5% on average. Its competing phases and elements may have used one too. Put on one zero, their energies agreed within 0.13 meV per atom in nine of ten, but about one magnetic run in fifty ended in another state."}, "notes": ["A learned potential took the relaxation's first steps, and DFT finished it. No distortion of lower symmetry was looked for, except any that an order of spins or orbitals brings, so the crystal may be unstable against one.", "The values with spin–orbit coupling rest on a further run, with no atom moved. All the others leave it out. In our tests on six compounds, our DFT code and VASP differed by 0.01 eV per atom on average in the coupling's effect on the formation energy.", "The hull is built from a list of measured and predicted phases of these elements, in the same method. Most of those were relaxed by a learned potential and then loosely by DFT, which in a few left the potential's cell as it was.", "In our tests the cohesive energies of 22 transition metals missed by 0.4 eV per atom on average, and a compound carries its elements' errors in proportion.", "The states at the Fermi level are averaged over about 0.1 eV.", "Our list of phases has no other structure of this formula, so none was compared."], "values": {"formation_energy_eV_per_atom": -0.711, "energy_above_hull_meV_per_atom": 0, "cohesive_energy_eV_per_atom": 4.69, "band_gap_eV": 0.0, "states_at_fermi_level_per_eV_per_atom": 0.62, "unenhanced_sommerfeld_coefficient_mJ_per_K2_per_mol_of_atoms": 1.46, "density_g_per_cm3": 7.38, "volume_Å3_per_atom": 20.77, "magnetic_order": "none", "formation_energy_with_spin_orbit_eV_per_atom": -0.699, "band_gap_with_spin_orbit_eV": 0.0, "states_at_fermi_level_with_spin_orbit_per_eV_per_atom": 0.56, "dimensions_of_bonding": 3, "is_polar": false, "nearest_neighbours_Å": {"Mg–Pd": 2.7, "Mg–Ir": 2.82, "Y–Ir": 2.98}, "neighbours": {"Y": "4 Ir at 2.98 Å, 1 Pd at 3.07 Å and 6 Mg (2 at 3.17 and 4 at 3.33 Å)", "Mg": "2 Pd at 2.70 Å, 2 Ir at 2.82 Å, 2 Mg at 3.16 Å and 6 Y (2 at 3.17 and 4 at 3.33 Å)", "Ir": "3 Mg at 2.82 Å and 6 Y at 2.98 Å", "Pd": "6 Mg at 2.70 Å and 3 Y at 3.07 Å"}, "shortest_distances_of_other_pairs_Å": {"Y–Y": 3.83, "Ir–Ir": 3.98, "Pd–Pd": 3.98}, "lowest_mixture_of_other_formulas": [{"formula": "YMgIr", "space_group": "Pnma", "share_of_atoms": 0.667, "formation_energy_eV_per_atom": -0.714, "structure_is_from": "OQMD"}, {"formula": "YMgPd", "space_group": "P-62m", "share_of_atoms": 0.333, "formation_energy_eV_per_atom": -0.688, "structure_is_from": "the Materials Project"}], "energy_above_that_mixture_meV_per_atom": -6}, "structure": {"cell": {"a": 7.364, "c": 3.981}, "sites": [["Y", "3f", 0.4168, 0, 0], ["Mg", "3g", 0.752, 0, 0.5], ["Ir", "2d", "1/3", "2/3", 0.5], ["Pd", "1a", 0, 0, 0]], "relaxed_in": "r²SCAN", "before_relaxation": {"source": "a calculated one from the Open Quantum Materials Database", "space_group": "P-62m", "cell": {"a": 7.376, "c": 4.014}, "sites": [["Y", "3f", 0.4154, 0, 0], ["Mg", "3g", 0.7509, 0, 0.5], ["Ir", "2d", "1/3", "2/3", 0.5], ["Pd", "1a", 0, 0, 0]]}}, "notes_on_the_results": {"notes": ["The formation energy is relative to hcp Y (ferromagnetic in r²SCAN, unlike the real metal; the moments lower that metal by about 40 meV per Y atom), hcp Mg, fcc Ir and fcc Pd (ferromagnetic in r²SCAN, unlike the real metal; the moments lower that metal by about 10 meV per Pd atom).", "The relaxed crystal is itself among the listed phases, one from OQMD.", "No lower state came from starting with parallel or opposed spins."]}, "run_times": {"relaxation_and_ground_state": ["The learned potential PET-MAD, first guess at the structure, which DFT may not use (9 atoms): 11 s on 4 vCPUs (Intel Xeon).", "Our DFT code, r²SCAN single point, 11 runs: from 12 s (9 atoms, 225 k-points, light settings) to 52 s (18 atoms, 5×5×5 k-mesh, spin-polarised, light settings) on 4 vCPUs (AMD EPYC), summing to 3.9 min.", "Our DFT code, r²SCAN single point, 3 runs (18 atoms, spin-polarised, light settings): from 32 s to 35 s (both of those: 180 k-points) on 16 vCPUs (AMD EPYC), summing to 1.7 min.", "Our DFT code, r²SCAN relaxation (9 atoms, 225 k-points, 6 steps): 32 s on 4 vCPUs (AMD EPYC).", "Our DFT code, r²SCAN single point with band energies (9 atoms, 270 k-points, bands at 128 k-points): 15 s on 16 vCPUs (AMD EPYC).", "Our DFT code, r²SCAN single point with density of states (9 atoms, 128 k-points, 1,024-point k-mesh for the density of states): 25 s on 4 vCPUs (AMD EPYC).", "Our DFT code, r²SCAN+SOC single point with density of states (9 atoms, 128 k-points, 1,024-point k-mesh for the density of states): 28 s on 16 vCPUs (AMD EPYC).", "Together these used 58 vCPU-minutes."]}}